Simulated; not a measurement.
{"title": "Diffusion of Ag through ordered TiAlN₂, by N vacancies", "series": ["Ag in conducting nitrides, on a non-metal's site", "Guests in ordered TiAlN₂, on the N site"], "method": "Plane-wave PAW DFT in our DFT code, in a neutral periodic cell of the ideal crystal, of fixed size, at 0 K, with no zero-point energy or spin–orbit coupling. The learned potential PET-OMat-S 1.0 proposed starting structures, and gives none of the values. r²SCAN relaxed them with quicker settings: a 2×2×2 k-mesh, a smearing of 0.2 eV, coarser grids, larger cores for a host's late metals, and plane waves that fade out around 390 eV. r²SCAN's energies are single points at those structures, on a 6×6×6 mesh (interpolated from a coarser one) with that cutoff at 510 eV and a search for lower electronic and magnetic states, and are extrapolated from a smearing of 0.1 eV to none. PBEsol, RPBE and optB86b-vdW gave single points on the coarse mesh, with spin only where r²SCAN has moments and with those structures stretched to each one's own lattice, and take r²SCAN's correction for the mesh. ", "search": "The potential found 14 forms and tried 67 paths between them. r²SCAN then made 15 relaxations, screened the saddles that could matter by single points, and made 10 climbing-image elastic bands, from bent starts. No saddle's vibrations were calculated. The search allows one vacancy, within 5.1 Å of the guest, and at most one host atom on a wrong site, so it leaves out clusters of vacancies. This is diffusion through the perfect lattice, while in a real film grain boundaries are often much faster.", "definitions": "The migration barrier is the highest saddle of the lowest path found on which the guest can travel without end, over the defect's lowest form. The pair has to travel as a whole, so the vacancy must also get round the guest, or leave it and come back. A binding energy is positive where the two attract. The activation energies are the highest saddle over the lone guest on its site, with and without the cost of making the vacancy, and hold at low temperature while few guests are paired. But where a vacancy costs less than the binding energy, most guests on these sites are paired in equilibrium, so the one with equilibrium vacancies counts from the pair, and equals the migration barrier. Clusters aren't allowed for. A guest that prefers another sort of site has to pay that difference too. A removed host atom joins its own pure element (hexagonal close-packed Ti; face-centred cubic Al; N₂ gas), so energies for different sites aren't for one equilibrium. A relaxation volume is by how much the defect would swell the crystal at a fixed shape (which the bulk modulus also assumes), and directions are on the conventional cell's three axes.", "known_errors": "Against measurements, the main method's activation energies with equilibrium vacancies, taken at a pure element's chemical potential or midway between the two and not at these records' narrower limits, were 51% off on average (2.25 eV, and at worst 101% too high, for Mo in MoSi₂) for 10 cases in TiC, ZrC, NbC, NiAl, MoSi₂, TiSi₂, CoSi₂ and TiN, and 9 were too high. That misses our mark for the values. The other functionals erred alike. The cell's size and the search's limits explain a part. The rest, which wasn't tested, is probably that real samples are off stoichiometry, and diffuse by clusters of defects or along boundaries. So diffusion in a real film may be many decades faster. The barrier wasn't checked apart from the other terms. In tests, a final mesh 1.6 times as dense moved 9 barriers by 0.01 eV on average (0.4% of their size, and 0.03 eV at most), and 21 vacancies' formation energies by 0.03 eV on average (1.4% of their size, and 0.13 eV at most). Cells of twice the size moved 14 barriers by 0.09 eV on average (3.0% of their size, and 0.39 eV at most), and 12 vacancies' formation energies by 0.07 eV on average (2.3% of their size, and 0.29 eV at most). VASP in our DFT code's place moved 7 barriers by 0.01 eV on average (0.3% of their size, and 0.02 eV at most), and 4 vacancies' formation energies by 0.01 eV on average (0.3% of their size, and 0.02 eV at most). The search can miss a lower path or form. Of 53 routes that a test searched again, twice as hard and with other potentials, 4 ended with a saddle or a resting form over 0.1 eV lower, and 2 with one that much higher, by up to 23% of the barrier. Binding energies are less sure in proportion. The denser mesh moved 7 of them by 0.03 eV on average (9% of their size, and 0.06 eV at most), and the larger cells moved 10 by 0.04 eV (10%, and 0.14 eV at most).", "host": {"name": "ordered TiAlN₂", "structure": "rock salt with its two metals in the γ-LiFeO₂ order, as a model of the random alloy", "space_group": "I4_1/amd (141)", "r²SCAN lattice constants, Å": [4.155, 4.155, 8.316], "r²SCAN bulk modulus, GPa": 278, "supercell": "128 sites, at least 11.75 Å from their images", "formation energy, eV per atom": {"r²SCAN": -1.56, "PBEsol": -1.51, "RPBE": -1.14, "optB86b-vdW": -1.54}, "r²SCAN mean Bader charges, e": {"Ti": 1.85, "Al": 2.54, "N": -2.19}}, "values": {"migration barrier, eV": {"r²SCAN": 3.7, "PBEsol": 3.35, "RPBE": 3.18, "optB86b-vdW": 3.38}, "vacancy's formation energy, eV": {"against pure N": {"r²SCAN": 4.14, "PBEsol": 3.79, "RPBE": 3.1, "optB86b-vdW": 3.96}}, "activation energy with equilibrium vacancies, eV": {"against pure N": {"r²SCAN": 6.62, "PBEsol": 6.3, "RPBE": 5.31, "optB86b-vdW": 6.4}}, "binding energy of the lowest pair, eV": {"r²SCAN": 1.22, "PBEsol": 0.84, "RPBE": 0.97, "optB86b-vdW": 0.94}, "activation energy at a fixed concentration of vacancies, eV": {"r²SCAN": 2.48, "PBEsol": 2.51, "RPBE": 2.2, "optB86b-vdW": 2.44}, "r²SCAN binding energy of a pair 5.09 Å apart, partly with the quicker settings, eV": -0.03, "the path's highest hop that moves the guest": {"in which": "the guest moves 2.25 Å", "its top over the lowest pair, eV": {"r²SCAN": 1.81, "PBEsol": 1.59, "RPBE": 1.59, "optB86b-vdW": 1.7}}, "directions": "That barrier is for travel within the (0 0 1) plane or any equivalent. A vacancy that goes further than 5.1 Å from the guest wasn't tried, and might open more directions at that barrier.", "migration barrier in all three dimensions (an upper bound), eV": {"r²SCAN": 4.06, "PBEsol": 3.75, "RPBE": 3.53, "optB86b-vdW": 3.79}, "agreement": "r²SCAN, PBEsol, RPBE and optB86b-vdW put the migration barrier from 3.18 to 3.70 eV, a spread of 14% of r²SCAN's value."}, "rates": {"about": "Each is log₁₀ of a rate in s⁻¹, as ν exp(−E/kT) with that functional's energy. ν is 11 THz, the frequency in a sine-shaped well of the limiting hop's r²SCAN height, length and mass. That leaves out the entropy and the number of equivalent hops, which can add two or more decades, and an error of 0.1 eV is 0.75 decades at 400 °C.", "one pair's passages over the highest saddle": {"100 °C": {"r²SCAN": -36.9, "PBEsol": -32.2, "RPBE": -29.9, "optB86b-vdW": -32.5}, "400 °C": {"r²SCAN": -14.6, "PBEsol": -12.0, "RPBE": -10.7, "optB86b-vdW": -12.2}, "800 °C": {"r²SCAN": -4.3, "PBEsol": -2.7, "RPBE": -1.9, "optB86b-vdW": -2.8}}}, "the lowest form, in r²SCAN": {"form": "The guest is on a site of N, 0.42 Å from its centre. Empty site: N (2.4 Å from the guest).", "guest's nearest atoms' distances, Å": {"Al": [2.21, 2.23, 2.57], "Ti": [2.37, 2.37, 2.56], "N": [2.79, 2.79]}, "guest's Bader charge, e": -1.64, "guest's Bader volume, Å³": 19.6, "guest's moment, μB": 0.01, "relaxation volume, Å³": 16.7, "atoms around the guest (x y z from it, Å)": "Al 0.00 2.17 -0.41; Al 0.00 -0.55 2.16; Ti -2.30 -0.44 -0.32; Ti 2.30 -0.44 -0.31; Ti 0.00 -0.44 -2.52; Al 0.00 -2.55 -0.31; N -2.14 1.74 -0.43; N 2.14 1.74 -0.43; N 0.00 1.73 -2.30; N -2.11 -0.43 1.91; N 2.11 -0.43 1.91; Ti -1.83 1.64 1.70; Ti 1.83 1.64 1.70; N 0.00 -2.47 1.72; N -2.07 -0.39 -2.47; N 2.08 -0.39 -2.47; N -2.12 -2.48 -0.39; N 2.12 -2.48 -0.39; N 0.00 -2.48 -2.30"}, "the highest saddle, in r²SCAN": {"on a hop in which": "an atom of N moves 3.02 Å", "guest's nearest atoms' distances, Å": {"Al": [2.32, 2.36, 2.39], "Ti": [2.35, 2.45, 2.68], "N": [2.59, 2.61, 2.67, 2.73, 2.88, 2.91, 2.97, 2.98]}, "guest's Bader charge, e": -0.97, "guest's Bader volume, Å³": 17.5, "guest's moment, μB": 0.0, "relaxation volume, Å³": 20.5, "atoms around the guest (x y z from it, Å)": "Al -0.64 -0.03 2.23; Ti 2.35 -0.10 -0.01; Al -0.59 2.28 -0.06; Al -0.59 -2.32 -0.05; Ti -0.58 0.01 -2.38; N 1.50 -2.11 -0.13; N 1.64 2.02 -0.14; N 1.62 -0.01 2.12; Ti -2.68 -0.02 -0.06; N 1.55 -0.01 -2.25; N -0.52 2.07 1.93; N -0.53 -2.10 1.95; N -0.52 2.08 -2.05; N -0.54 -2.10 -2.05; Ti 1.56 2.06 2.02; Al 1.48 -2.03 -2.12; Al 1.55 2.03 -2.11; Ti 1.57 -2.09 2.04; N -2.60 2.06 -0.15; N -2.60 -2.10 -0.15; N -2.60 -0.01 2.14; N -2.59 0.00 -2.24"}, "path": {"about": "Energies here are r²SCAN's with the quicker settings, over form A, which is the lowest with the final ones. These hops can be repeated without end, and each round advances the guest by 2.94 Å along [1 1 0] on average.", "forms": {"A": {"energy, eV": 0.0, "form": "The guest is on a site of N, 0.42 Å from its centre. Empty site: N (2.4 Å from the guest)."}, "B": {"energy, eV": 0.42, "form": "The guest is on a site of N, 0.32 Å from its centre. Empty site: N (2.6 Å from the guest)."}, "C": {"energy, eV": 0.97, "form": "The guest is on a site of N, 0.3 Å from its centre. Empty site: N (2.7 Å from the guest)."}, "D": {"energy, eV": 0.79, "form": "The guest is on a site of N, 0.39 Å from its centre. Empty site: N (2.6 Å from the guest)."}, "E": {"energy, eV": 1.26, "form": "The guest is on a site of N, 0.2 Å from its centre. Empty site: N (5.0 Å from the guest)."}, "F": {"energy, eV": 0.5, "form": "The guest is on a site of N, 0.46 Å from its centre. Empty or shared sites: Ti (1.6 Å from the guest), N (3.7 Å from the guest). An atom of Ti (2.3 Å from the guest) lies off the sites, 2.15 Å from an atom of N."}}, "hops": [{"from": "B", "to": "C", "in which": "the guest moves 2.37 Å", "top, eV": 1.78}, {"from": "C", "to": "D", "in which": "an atom of N moves 2.85 Å", "top, eV": 3.44}, {"from": "D", "to": "E", "in which": "an atom of N moves 2.76 Å", "top, eV": 2.98}, {"from": "E", "to": "F", "in which": "an atom of N moves 3.02 Å", "top, eV": 3.73}, {"from": "F", "to": "E", "in which": "an atom of N moves 3.02 Å", "top, eV": 3.73}, {"from": "E", "to": "D", "in which": "an atom of N moves 2.76 Å", "top, eV": 2.98}, {"from": "D", "to": "D", "in which": "the guest moves 2.25 Å", "top, eV": 1.87}, {"from": "D", "to": "C", "in which": "an atom of N moves 2.85 Å", "top, eV": 3.44}, {"from": "C", "to": "B", "in which": "the guest moves 2.37 Å", "top, eV": 1.78}]}, "run_times": ["r²SCAN relaxation of the perfect supercell, in our DFT code (128 atoms): 61 s on 16 vCPUs (AMD EPYC).", "r²SCAN single points at the full cutoff, on the fine mesh with a search for lower electronic states, and on the coarse mesh, in our DFT code, 8 runs (127 to 128 atoms): 960 to 2,352 s each on 16 vCPUs (AMD EPYC).", "single points in PBEsol, RPBE, optB86b-vdW, in our DFT code, 4 runs (127 to 128 atoms): 66 to 2,980 s each on 8 vCPUs (AMD EPYC).", "relaxations of a reference crystal or molecule in each functional, in our DFT code, 10 runs (2 to 8 atoms): 4 to 107 s each on 8 vCPUs (AMD EPYC).", "a search for forms and paths with the learned potential PET-OMat-S 1.0, which only proposes structures (127 atoms): 1,239 s on 8 vCPUs (AMD EPYC).", "a stretch of the search for the lowest path, which is many r²SCAN relaxations and elastic bands, in our DFT code, 2 runs (127 atoms): 676 to 2,888 s each on 16 vCPUs (AMD EPYC).", "single points in HSE06, in our DFT code (127 atoms): 394 s on one H200.", "a search for single sites' forms with the learned potential PET-OMat-S 1.0, which only proposes structures, 2 runs (127 to 128 atoms): 129 to 343 s each on 4 vCPUs (AMD EPYC, Intel Xeon).", "r²SCAN relaxations of one site, in our DFT code, 2 runs (127 to 128 atoms): 102 to 113 s each on 8 vCPUs (AMD EPYC)."]}